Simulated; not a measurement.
{"formula": "Ca3Pd2Sb3", "space_group": "Cmcm", "property": "Mössbauer parameters", "of": {"nucleus": "121Sb"}, "method": {"name": "r²SCAN", "program": "dft", "known_error": "In our tests its isomer shifts missed 16 measured ones by 0.5 mm/s on average, and its quadrupole couplings missed 83 measured ones of various elements, three of them Sb's, by 10% in the median."}, "notes": ["The parameters are for atoms at rest. Velocities are for the γ ray of 37.13 keV. The coupling is eQVzz, for the ground level's tabulated quadrupole moment Q of −543 mb (Stone, IAEA, INDC(NDS)-0833, 2021). A site's number counts its element's sites in the structure's order.", "The isomer shift is against InSb, from the density at the nucleus by a straight line that is fitted to the measured shifts of 16 sites. In our tests that line put InSb itself at +0.47 mm/s, and not at zero. How well it ranks similar crystals hasn't been tested.", "Spin–orbit coupling is left out, which can move the gradients at and beside Sb. In our tests it moved some heavy elements' by next to nothing, and Bi's in Bi₂Se₃ by over half.", "Where the asymmetry is near 1, the signs and Vzz's axis say little."], "values": {"sites": {"Sb1": {"isomer_shift_mm_per_s": 1.67, "quadrupole_coupling_mm_per_s": 3.73, "Vzz_1e21_V_per_m2": -8.51, "asymmetry": 0.92, "Vzz_axis": "along a"}, "Sb2": {"isomer_shift_mm_per_s": 0.81, "quadrupole_coupling_mm_per_s": -12.23, "Vzz_1e21_V_per_m2": 27.9, "asymmetry": 0.09, "Vzz_axis": "at 66° to its shortest bond (to Pd)"}}, "mean_isomer_shift_mm_per_s": 1.1}, "structure": {"cell": {"a": 4.613, "b": 11.108, "c": 15.327}, "sites": [["Ca", "4c", 0, 0.1363, 0.25], ["Ca", "8f", 0, 0.4122, 0.1097], ["Pd", "8f", 0, 0.2956, 0.5994], ["Sb", "4c", 0, 0.8394, 0.25], ["Sb", "8f", 0, 0.1208, 0.0375]], "relaxed_in": "r²SCAN", "starting_structure": "a calculated one from the Alexandria database"}, "ground_state": {"method": "r²SCAN", "program": "dft", "energy_above_hull_meV_per_atom": 15, "magnetic_order": "none"}, "notes_on_the_results": {"notes": ["By Löwdin's projections, Sb1's valence shell holds 1.55 s and 4.09 p electrons, of which the p orbital along the axis of Vzz holds 1.42 electrons, and the two across it 1.34 each on average; Sb2's valence shell holds 1.58 s and 3.70 p electrons, of which the p orbital along the axis of Vzz holds 1.01 electrons, and the two across it 1.35 each on average. These counts move charge from anions to cations, so they compare only between sites with like neighbours, and to about 0.03 electron. In our tests such counts followed large changes of a gradient, but not always those of about 10%. In a few test crystals an s electron was worth about −19 mm/s of shift, and a p electron +1."]}, "run_times": {"this_property": ["r²SCAN single point with electric field gradients, 2 runs (16 atoms): 16 s (288 k-points) and 28 s (480 k-points) on 16 vCPUs (AMD EPYC).", "r²SCAN single point (16 atoms, 288 k-points): 25 s on 16 vCPUs (AMD EPYC).", "Together these used 18 vCPU-minutes."]}}